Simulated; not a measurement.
{"formula": "MnMo2O8", "space_group": "P-1", "property": "effective masses", "method": {"name": "r²SCAN+U+rVV10 without spin–orbit coupling or phonons, as the bare bands' conductivity masses, averaged over each edge's carriers at 300 K", "program": "The DFT code and BoltzTraP2 26.3.1"}, "notes": ["A carrier's mass is the harmonic mean over directions.", "The distance to the next band is the least at one k-point, among the states within 0.1 eV of the edge.", "The moments are held in their order, which a real crystal may have lost at 300 K. Another order, even of nearly the same energy, can halve or double a heavy mass.", "Values are capped at 50 mₑ. A heavier mass is only rough, and the interpolation's noise can make it far too light.", "These masses can depend strongly on the U, and with the same U two codes differed by a quarter in one of our tests. Real carriers in such a crystal may hop as small polarons, which are left out.", "The remaining notes are on the crystal's structure and ground state.", "In our tests on oxides, the gap in r²SCAN with a U missed measured ones by 0.5 eV on average, and was about as often too wide as too narrow.", "r²SCAN+U+rVV10 can choose the wrong magnetic order, or give one to a crystal that really has none."], "caution": "Some of these results are doubtful; see the notes after them.", "structure": {"cell": {"a": 4.739, "b": 5.024, "c": 6.63, "alpha": 65.93, "beta": 79.1, "gamma": 74.49}, "sites": [["Mn", "1a", 0, 0, 0], ["Mo", "2i", 0.2578, 0.3412, 0.1964], ["O", "2i", 0.0992, 0.3744, 0.8436], ["O", "2i", 0.1226, 0.0129, 0.2515], ["O", "2i", 0.3549, 0.3028, 0.4373], ["O", "2i", 0.3666, 0.7486, 0.9703]], "relaxed_in": "r²SCAN+U+rVV10 (U = 1.7 eV on Mn and 2.7 eV on Mo)", "starting_structure": "a calculated one from the Alexandria database"}, "values": {"electron_mass_mₑ": 3.3, "electron_masses_by_direction_mₑ": {"at 2° from [1−10]": 1.4, "along [110]": 5.0, "normal to the ab plane": "over 50"}, "electron_mass_within_layers_mₑ": 2.2, "electron_density_of_states_mass_mₑ": 5.6, "effective_density_of_conduction_states_at_300_K_per_cm3": 3.4e+20, "distance_to_the_next_conduction_band_of_its_spin_eV": 0.27, "hole_mass_mₑ": 4.3, "hole_masses_by_direction_mₑ": {"at 21° from the normal to the ac plane": 2.6, "at 4° from [111]": 3.4, "at 23° from [10−1]": 46}, "hole_mass_within_layers_mₑ": 4.2, "hole_density_of_states_mass_mₑ": 4.7, "effective_density_of_valence_states_at_300_K_per_cm3": 2.6e+20, "distance_to_the_next_valence_band_of_its_spin_eV": 0.13}, "ground_state": {"method": "r²SCAN+U+rVV10", "program": "dft", "energy_above_hull_meV_per_atom": 68, "magnetic_order": "antiferromagnetic", "kind_of_order_is_decided_in_this_method": false}, "notes_on_the_results": {"notes": ["Electrons: 1.42 mₑ at 2° from [1−10], 5.01 along [110] and 160 normal to the ab plane, with a harmonic mean of 3.29. Within the layers the mass runs from 1.42 mₑ at 2° from [1−10] to 5.01 along [110], with a harmonic mean of 2.21. Their density-of-states mass, with all bands and valleys, is 5.63 mₑ. At the edge's own wavevector, the next band of its spin lies 0.45 eV higher. Among the states within 0.1 eV of the edge, that vertical distance falls to about 0.27 eV.", "The magnetic cell is twice as large as the crystal's primitive cell. That folds the bands, so the next band can be the same one, brought from another wavevector.", "The remaining notes are on the crystal's structure and ground state.", "The magnetic order is undecided, since the lowest states are too close to rank with confidence.", "The gap depends on the order: in r²SCAN+U+rVV10 and on the same k-points, another state, with a net moment of 3.0 μB per formula unit, has a gap that is 0.11 eV narrower."], "on_the_method": {"known_error": "We have no test on magnets or on bands as narrow as its electrons' and holes', whose masses depend strongly on the functional and the U, and whose real carriers often hop as small polarons."}}, "run_times": {"this_property": ["r²SCAN+U+rVV10 single point with band energies, 5 runs (22 atoms, 160 k-points, spin-polarised): from 35 s (bands at 101 k-points) to 1.8 min (bands at 286 k-points) on 16 vCPUs (AMD EPYC), summing to 5.3 min.", "BoltzTraP2, band interpolation and Boltzmann transport (22 atoms, 14 bands, 616 irreducible k-points): 13 s on 4 vCPUs (AMD EPYC).", "Together these used 86 vCPU-minutes."]}}